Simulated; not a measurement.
{"formula": "GaMo4S8", "space_group": "F-43m", "property": "magnetic ground state among collinear orders", "method": {"name": "r²SCAN", "program": "dft", "known_error": "On insulators without a U in our tests, it told rightly whether a magnet has a net moment or is an antiferromagnet in 124 of 135, missed measured ordered moments by 0.4 μB on average, and gave an order to 9 of 22 that really have none."}, "notes": ["The moments are spins alone, and a site's is that within a sphere whose radius is about 0.4 of its atom's shortest bond."], "caution": "Some of these results are doubtful; see the notes after them.", "structure": {"cell": {"a": 9.791}, "sites": [["Ga", "4a", 0, 0, 0], ["Mo", "16e", 0.3984, 0.3984, 0.3984], ["S", "16e", 0.135, 0.135, 0.135], ["S", "16e", 0.6331, 0.6331, 0.6331]], "relaxed_in": "r²SCAN", "starting_structure": "a measured one from the Crystallography Open Database"}, "values": {"magnetic_order": "ferromagnetic", "kind_of_order_is_decided_in_this_method": false, "net_moment_μB_per_formula_unit": 1.0, "magnetisation_T": 0.05, "site_moments_μB": {"Mo": 0.17}, "list_of_orders_from_another_structure_or_filling": [{"order": "parallel spins", "energy_meV_per_magnetic_atom": 0}, {"order": "spins opposed in all of the Mo–Mo pairs at 4.13 Å", "energy_meV_per_magnetic_atom": 0.8}]}, "ground_state": {"method": "r²SCAN", "program": "dft", "energy_above_hull_meV_per_atom": 0}, "notes_on_the_results": {"notes": ["By their coarse meshes of k-points, the list's energies can be several meV off.", "The runs in the list of orders had another structure, spin state or filling of the orbitals than the ground state, so their energies don't measure the coupling of its spins.", "The magnetic order is undecided, since the lowest states are too close to rank with confidence. One of them has opposed spins and no net moment, and the values are for another.", "This is the lowest state found from 17 collinear starts. The list's distances and energies, per Mo, are from rougher runs with fewer k-points, on one structure close to the final one. With the two compared states relaxed and with the full k-points, the best other state lies 0.8 meV per Mo higher. In the rougher runs, an opposed order at +0.8 meV per Mo has a gap in r²SCAN that is 0.11 eV wider than parallel spins'.", "Parallel spins gain 23 meV per Mo on leaving the crystal's symmetry, under which the electrons share a degenerate level's orbitals equally. That comes from filling some of those orbitals rather than others, together with the distortion, and mostly from the filling if the atoms hardly move.", "A distortion to a lower symmetry strains the crystal by up to 1.2% and shifts atoms by up to 0.05 Å, which is averaged out in the structure that is given. Before that averaging, 3/4 of Mo has 6 S at 2.33 to 2.62 Å and 1/4 has 6 S (3 at 2.35 and 3 at 2.64 Å).", "In r²SCAN, a gap as narrow as this crystal's is often half the real one, or less."]}}